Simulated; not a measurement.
{"formula": "Ta2Ru3In", "space_group": "P4/mmm", "property": "magnetic ground state among collinear orders", "method": {"name": "r²SCAN", "program": "dft", "known_error": "On metals with no moment on V to Ni or in an f shell in our tests, it told rightly whether a magnet has a net moment or is an antiferromagnet in 4 of 7, gave moments to 7 of 18 that have no magnetic order, and made weak magnets' moments several times too large. Its competing phases and elements may have used any of our builds. Put on one zero, their energies agreed within 0.13 meV per atom in nine of ten, but about one magnetic run in fifty ended in another state."}, "notes": ["The moments are spins alone, and a site's is that within a sphere whose radius is about 0.4 of its atom's shortest bond.", "A label such as Ru1 counts that element's sites, in the structure's order.", "The values with spin–orbit coupling rest on a further run, with no atom moved and the spins started along c. All the others leave it out.", "The polarisation is averaged over about 0.1 eV.", "The magnetic orders were compared without spin–orbit coupling, which is strong on Ru, and can change which is lowest."], "caution": "Some of these results are doubtful; see the notes after them.", "values": {"magnetic_order": "ferromagnetic", "kind_of_order_is_decided_in_this_method": false, "net_moment_μB_per_formula_unit": 0.37, "magnetisation_T": 0.046, "site_moments_μB": {"Ru1": 0.4}, "spin_polarisation_at_fermi_level_percent": 30, "with_spin_orbit": {"sizes_of_spin_moments_μB": {"Ru": {"from": 0.02, "to": 0.4}}, "net_spin_moment_μB_per_formula_unit": 0.36}, "without_it_on_the_same_k_points": {"sizes_of_spin_moments_μB": {"Ru": {"from": 0.01, "to": 0.4}}, "net_spin_moment_μB_per_formula_unit": 0.35}, "list_of_orders": [{"order": "parallel spins", "energy_meV_per_magnetic_atom": 0}, {"order": "spins opposed in none of the Ru1–Ru1 pairs at 3.18 Å and all at 9.47 Å", "energy_meV_per_magnetic_atom": 0.3}, {"order": "spins opposed in half of the Ru1–Ru1 pairs at 3.18 Å and none at 9.47 Å (0.2 μB on Ru)", "energy_meV_per_magnetic_atom": 14.4}, {"order": "spins opposed in 1/4 of the Ru1–Ru1 pairs at 3.18 Å and none at 9.47 Å (0.2 μB on Ru)", "energy_meV_per_magnetic_atom": 14.5}]}, "structure": {"cell": {"a": 3.179, "c": 9.483}, "sites": [["Ta", "2g", 0, 0, 0.1655], ["Ru", "1c", 0.5, 0.5, 0], ["Ru", "2h", 0.5, 0.5, 0.3189], ["In", "1b", 0, 0, 0.5]], "relaxed_in": "r²SCAN", "starting_structure": "a calculated one from the Alexandria database"}, "ground_state": {"method": "r²SCAN", "program": "dft", "energy_above_hull_meV_per_atom": 33}, "notes_on_the_results": {"notes": ["By their coarse meshes of k-points, the list's energies can be several meV off.", "The magnetic order is undecided, since the lowest states are too close to rank with confidence. One of them has opposed spins and no net moment, and the values are for another. DFT often gives a metal weak moments that the real one lacks, so this one's may not be real.", "This is the lowest state found from nine collinear starts. The list's distances and energies, per magnetic atom, are from rougher runs with fewer k-points, on the structure relaxed from parallel spins. With the two compared states relaxed and with the full k-points, the best other state lies 0.2 meV per magnetic atom higher. The list leaves out the state without moments, which lies at +15.8. The atoms that count as magnetic here are 1/3 of the Ru."]}}